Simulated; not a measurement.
{"formula": "MnIn2OsO8", "space_group": "Cmmm", "property": "magnetic ground state among collinear orders", "method": {"name": "r²SCAN+U (U = 1.7 eV on Mn)", "program": "dft", "known_error": "On oxides and halides with a U in our tests, it told rightly whether a magnet has a net moment or is an antiferromagnet in 158 of 184, missed measured ordered moments by 0.3 μB on average, and gave an order to 10 of 11 that really have none. Its competing phases and elements may have used any of our builds. Put on one zero, their energies agreed within 0.13 meV per atom in nine of ten, but about one magnetic run in fifty ended in another state."}, "notes": ["The moments are spins alone, and a site's is that within a sphere whose radius is about 0.4 of its atom's shortest bond. That holds only a third to three quarters of a 4d or 5d ion's spin.", "A label such as O3 counts that element's sites, in the structure's order.", "The values with spin–orbit coupling rest on a further run, with no atom moved and the spins started along c. All the others leave it out.", "The ground state's two gaps alone don't show whether spin–orbit coupling has inverted the bands.", "The magnetic orders were compared without spin–orbit coupling, which is strong on Os, and can change which is lowest."], "caution": "Some of these results are doubtful; see the notes after them.", "structure": {"cell": {"a": 6.518, "b": 6.851, "c": 6.419}, "sites": [["Mn", "2a", 0, 0, 0], ["In", "4l", 0, 0.5, 0.2438], ["Os", "2d", 0, 0, 0.5], ["O", "4g", 0.2866, 0, 0], ["O", "4h", 0.2863, 0, 0.5], ["O", "8n", 0, 0.1813, 0.2799]], "relaxed_in": "r²SCAN+U (U = 1.7 eV on Mn)", "starting_structure": "a calculated one from the Alexandria database"}, "values": {"magnetic_order": "antiferromagnetic", "kind_of_order_is_decided_in_this_method": false, "net_moment_μB_per_formula_unit": 0.0, "site_moments_μB": {"Mn": [3.39, -3.39], "Os": [0.4, -0.4], "O3": [0.06, -0.06]}, "with_spin_orbit": {"sizes_of_spin_moments_μB": {"Mn": 3.39, "Os": 0.38}}, "without_it_on_the_same_k_points": {"sizes_of_spin_moments_μB": {"Mn": 3.39, "Os": 0.4}}, "list_of_orders": [{"order": "the ground state's order (spins opposed in none of the Mn–Os pairs at 3.21 Å and half of the Mn–Mn pairs at 4.73 Å)", "energy_meV_per_magnetic_atom": -0.9}, {"order": "parallel spins", "energy_meV_per_magnetic_atom": 0}, {"order": "spins opposed in none of the Mn–Os pairs at 3.21 Å and all of the Mn–Mn pairs at 4.73 Å", "energy_meV_per_magnetic_atom": 0.6}]}, "ground_state": {"method": "r²SCAN+U", "program": "dft", "energy_above_hull_meV_per_atom": 77}, "notes_on_the_results": {"notes": ["By their coarse meshes of k-points, the list's energies can be several meV off.", "The magnetic order is undecided, since the lowest states are too close to rank with confidence. One of them has a net moment of 5.0 μB per formula unit, and the values are for another. Spins are parallel out to 3.21 Å, and opposed in half of the Mn–Mn pairs at 4.73 Å and in half of the Os–Os pairs at 4.73 Å. The spins form alternating (110) layers, 4.7 Å apart.", "This is the lowest state found from nine collinear starts. The list's distances and energies, per Mn or Os atom, are from rougher runs with fewer k-points, on the structure relaxed from parallel spins. With the full k-points, and relaxed only where that promised a gain, this state lies 0.8 meV per Mn or Os atom below parallel spins. Relaxing this order promised next to no gain, so its structure is the one to which the parallel start relaxed. The list leaves out further states, from +23 up.", "The electrons with a U may settle in several states, and this is the lowest that a search found in this cell.", "The crystal has moments on Os, which has no U, and in our tests on such compounds so narrow a gap in r²SCAN+U was typically a seventh of HSE06's."]}}